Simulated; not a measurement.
{"title": "Selective deposition: MoO₂(acac)₂ [bis(acetylacetonato)dioxomolybdenum] on a layer of the inhibitor Hacac [acetylacetone (enol)] on bare Mo(110)", "layer": {"each_molecule_binds_by": "Hacac → C₅H₇O₂* + ½ H₂", "molecules_in_the_full_cell": 5, "molecules_per_nm2": 3.3, "note": "The layer is taken as given here, whether or not it would form and last at a process's temperature."}, "notation": "A star marks what is bound to the surface, and an inhibitor's group is written as its formula in square brackets.", "series": [{"series": "Selective deposition: MoO₂(acac)₂ [bis(acetylacetonato)dioxomolybdenum] on a layer of Hacac [acetylacetone (enol)] on each surface", "what_changes": "the surface"}, {"series": "Selective deposition: each precursor on a layer of Hacac [acetylacetone (enol)] on bare Mo(110)", "what_changes": "the precursor"}, {"series": "Selective deposition: MoO₂(acac)₂ [bis(acetylacetonato)dioxomolybdenum] on a layer of each inhibitor on bare Mo(110)", "what_changes": "the inhibitor"}], "method": {"slab": "The slab was cut from the bulk crystal, with 4 atomic layers. The lowest 2 are held at the bulk's places. Its pattern was then repeated in a wider cell. Learned potentials proposed the layer's packing. For this record DFT relaxed all but the 44 held atoms of the slab's 158 (Mo₈₈C₂₅H₃₅O₁₀), in a periodic cell of 12.96 by 13.34 Å at 117° (1.54 nm²) that is 30 Å high. Those atoms and that height are the full layer's.", "dft": "Plane-wave PAW DFT, with a cutoff of 540 eV (around which the plane waves fade out), a 2×2 mesh of k-points shifted from Γ by 0.5 and 0.5 of a step, Gaussian smearing of 0.2 eV and a dipole correction. Each gas is one molecule in a box, at the same cutoff. Structures were converged on r²SCAN+rVV10's own forces, to 0.05 eV/Å, or at worst 0.1, unless a doubt says otherwise, by our optimiser, in which a learned potential only chooses the next point. Each energy is then a single point with a search for lower electronic states, magnetic ones included. The values in optB88-vdW and rev-vdW-DF2 are such single points on r²SCAN+rVV10's structures, and not those methods' own minima or saddles.", "search": "The structures were proposed by the potential PET-MAD (PET-MAD-S 1.6, learned from r²SCAN without spin), with D3(BJ) added. For binding, the whole precursor was dropped on the layer from up to 30 starts, and the lowest were briefly annealed with the layer. A reaction's own start counts as bound too, unless the potential's way in to it has a hump that would hinder it. A lower start behind such a hump is noted, or listed as a reaction if it binds by over 1.8 eV. Each search's energies count from the lowest, in DFT, of a few forms of the layer alone, among them any lower one that it had itself made. These reactions were searched, unless a note says otherwise: the sort that is fastest on the clean face and up to two others, at the roomiest places that the layer leaves, and the likeliest of a few sorts of attack on the inhibitor. For each, the precursor was lowered into the layer from up to 30 starts, held with its bonds half made, and annealed. The lowest structures were climbed to saddles, or scanned along those bonds. Where the top was low, the precursor was also drawn back out by stages, to look for a higher point on its way in. DFT then converged the best path's top and its products, but didn't follow the path between them. A saddle has a negative curvature in DFT along the reacting bonds, and may have soft unstable motions besides. Where none was reached, the top is a structure that springs held, without the springs' energy, which can lie above or below the true saddle. Where the way in has a top too, the values are for the one whose free energy at 500 K is estimated to be higher, and each rate takes whichever is higher by its own method and temperature. A second learned potential also annealed some of the best structures, and its structure is used where DFT found that clearly lower. A lower pose or path, or another reaction altogether, may exist.", "warnings": "The optimiser's points go through the program's interface for dynamics, which can warn of a trajectory's energy whenever the search jumps to an unrelated structure. A real change of electronic state at a given structure shows against its single point, and is then listed as a doubt.", "states": "All of these are r²SCAN+rVV10's, unless a key names another method. An atom's number is its place in the cell, and a bonded neighbour is any atom within about 1.3 times the sum of the covalent radii, which at a saddle can be a mere contact. Energies count from the surface before the step, with any arriving gas far away. Atoms' moments are Hirshfeld's. The dipole is the whole cell's, and is positive where its positive end is on top. The room above a site is the mean distance to the inhibitors' nearest heavy atom from points 1.5, 3 and 4.5 Å above it, each counted up to 6 Å. Positions are those of the precursor and the atoms that hold it, with the vacuum along +z.", "rates": "Rates are by transition-state theory, from each named method's energies on r²SCAN+rVV10's structures, with a value for each temperature. The spread is the range of the methods' logarithms. rev-vdW-DF2 and optB88-vdW are close kin, so their agreement shows little. Gases are ideal, with their translation, rigid rotation, symmetry number and spin. Estimated vibrations come from a rule of ours, which turns a gas's rigid motions into soft vibrations and is fitted to calculated ones, so their prefactors are only typical ones. On 919 calculated states, most of them outside that fit, it misses the free energy's thermal part by 12% on average (about 13-fold in a rate at 280 °C), and by far more with bulky ligands, so it's shifted to match a like calculated state where there is one. For a bulky precursor that is bonded or reacting on an insulator's layer, that shift instead comes from fits of ours to how tightly its structure is held, made on about 4,000 calculated states. With each face left out in turn, they miss those states' thermal part by 5% on average (about threefold in a rate at 250 °C). They're less sure in the most crowded states, and at a top that is no saddle. On a conductor's layer the same fits are used, and are less sure, since they were made on insulators. They're corrected there by half of their mean miss on the clean face, for that precursor or else for others. Every site is taken to cover 0.2 nm², to match the calculated one, to ignore its neighbours and to trap each molecule that strikes it while it's empty. Desorption follows from that by detailed balance. “At once” marks a constant over kT/h, about 10¹³ s⁻¹, where this theory fails and no spread is given. A reaction's rate is how fast an unreacted site is converted for good, if that were its only reaction. A product can fall back until its by-product leaves, or until a further step uses it up, which is assumed to take a second. Only the time that a site spends unreacted is counted, so a rate can exceed that step's. An H atom that splits off an arriving molecule on a metal is assumed not to return. The rate includes the wait for a molecule, so it can't exceed the collisions, and methods that all reach that limit may still differ on the barrier. Tunnelling, other conformers and a weakly bound molecule's free gliding are left out, so the spread isn't the whole error. These are single steps on an ideal face, and not rates of growth. An unbonded top on the way in has a loose molecule's estimate, plus 0.14 eV at 500 K, which is the mean excess of six such tops' own vibrations on oxides."}, "known_errors": ["This method's transition states missed our check against measurements: r²SCAN+rVV10 put 18 of 19, mostly of small molecules on silicon and metals, lower against the gas than experiments do, and was off by 0.38 eV on average (76% of their mean size, or 3.7 decades in a rate at 250 °C), and rev-vdW-DF2 by 0.30 eV (59%). A second check judged r²SCAN+rVV10's mean errors by pass marks that we fixed beforehand. Its measurements are mostly of small molecules, and its desorptions mostly of weakly bound ones, near 200 K. The 55 free-energy barriers to desorption from metals were 22% off, mostly too high, which passes, but is no better than guessing one value for all (rev-vdW-DF2 was 30% off, mostly too low, and misses). Without Au and Ag r²SCAN+rVV10's error is 32%, which would miss. The 31 on bare oxides and graphite were 18% off, which passes (rev-vdW-DF2 was 29% off, and misses). The 20 prefactors of desorption were 1.5 decades off, mostly too high, which only just passes, but is no better than guessing one value for all. The 16 free-energy barriers to a first reaction on metals were 26% off, mostly too low, which misses (rev-vdW-DF2 was 26% off, mostly too low, and misses). The 14 free-energy barriers to a layer's decomposition on metals were 51% off, mostly too high, which misses, and is no better than guessing one value for all (rev-vdW-DF2 was 50% off, and misses). The worst was four times too high, in a perfect layer that left its fragments no free site, and 3 more layers gave no value. The 10 chances that a precursor reacts at a collision were 4.2 decades off, too high in 8, which misses, and is no better than guessing one value for all (rev-vdW-DF2 was 4.0 decades off, too high in 8, and misses). About half of those references are our estimates from the dose that saturates a face, whereas the calculation is for its best site. The 12 chances that H₂ or CH₄ reacts at a collision with a metal were 1.6 decades off, too high in 12, which passes (rev-vdW-DF2 was 1.0 decades off, too high in 10, and passes). The 43 full layers' densities were 27% off, which misses. On metals the outcome was right for 42 of 43 molecules that react on heating, and 18 of 27 that leave whole, which misses. Another 5 of its slowest cases hadn't ended. No rate was checked for a precursor of Mo, Ru or Hf, on a native oxide, or for any precursor on a layer.", "The layer is one packing in a small periodic cell, on an ideal slab, and a missing molecule repeats in every cell. A real layer has a range of gaps, and boundaries and dirt, and can spread aside to make room. A co-reactant can also change it, as by hydrolysing a silane's remaining ligands. So these numbers don't say whether a real film grows. No barrier in a layer has been checked against a measurement.", "Forty cases on layers were searched again, from another seed and with twice the effort. In r²SCAN+rVV10, 76 bound states moved by 0.06 eV on average (5% of the binding), and three were lower by 0.2 to 0.9 eV. 126 reactions' tops moved by 0.15 eV (13% of their mean distance from the gas's level): 12 were lower by 0.2 to 1.3 eV, and 14 higher by 0.2 to 1.0. So the fastest rate at 250 °C moved over a hundredfold on 17 of 75 faces. Both searches share their potentials and their rules for sites, and can miss the same path.", "Outside the rates, energies are electronic ones, extrapolated to no smearing, with no zero-point, thermal or entropy terms and no spin–orbit coupling. They hold for this slab and coverage, and the slab's size wasn't varied for this case.", "These are calculated steps on ideal slabs, and no forecast of whether or where a film grows, even where the methods agree. A rule that we built on such steps called 22 of 50 published cases of selective deposition rightly (44%), where always saying “no selectivity” gets 25."], "on_the_full_layer": {"the_layer_alone": {"room_above_the_roomiest_site_Å": 2.3, "work_function_eV": 3.09, "dipole_e_Å": 1.48}, "binding": {"value": {"quantity": "adsorption energy of the whole precursor, which is negative where it binds", "eV": {"r²SCAN+rVV10": -0.89, "optB88-vdW": -1.09, "rev-vdW-DF2": -0.77}, "agreement": "The slab's 3 methods with dispersion agree on the sign, and span 0.32 eV, or 36% of r²SCAN+rVV10's value."}, "held_by": "no bond or hydrogen bond, going by distances", "shortest_distances_Å": {"its O to an inhibitor's H": 2.33}, "height_of_its_Mo_above_the_undisturbed_layer's_highest_heavy_atom_Å": 2.8, "bader_charge_of_the_bound_molecule_e": -0.16}, "reactions": [{"sort": "scission of one of its C–H bonds", "equation": "MoO₂(acac)₂ → C₁₀H₁₃MoO₆* + H*, by C–H scission", "outcome": "DFT converged a saddle. On the way in between the inhibitors, the potential found no hump that lay above both its own top of the reaction and a level 1.1 eV under the gas.", "doubts": ["Some of these results are doubtful; see the notes after them."], "values": [{"quantity": "energy of the saddle, from the layer and the gas apart", "eV": {"r²SCAN+rVV10": 1.34, "optB88-vdW": 1.21, "rev-vdW-DF2": 1.45}, "agreement": "The slab's 3 methods with dispersion agree on the sign, and span 0.24 eV, or 18% of r²SCAN+rVV10's value."}, {"quantity": "barrier, from the bound precursor to the saddle", "eV": {"r²SCAN+rVV10": 2.23, "optB88-vdW": 2.3, "rev-vdW-DF2": 2.22}, "agreement": "The slab's 3 methods with dispersion span 0.08 eV, or 4% of r²SCAN+rVV10's value."}, {"quantity": "that top less the same reaction's on the clean face, each from its own reactants apart, in its own cell and at its own best site, which needn't be the same one", "eV": {"r²SCAN+rVV10": 7.87, "optB88-vdW": 6.94, "rev-vdW-DF2": 7.28}, "agreement": "The slab's 3 methods with dispersion agree on the sign, and span 0.93 eV, or 12% of r²SCAN+rVV10's value."}, {"quantity": "reaction energy with all the products on the surface, from the layer and the gas apart", "eV": {"r²SCAN+rVV10": -0.43, "optB88-vdW": -0.58, "rev-vdW-DF2": -0.29}, "agreement": "The slab's 3 methods with dispersion agree on the sign, and span 0.29 eV, or 67% of r²SCAN+rVV10's value."}], "states": [{"state": "the reaction's top", "energy_eV": 1.34, "lengths_Å": {"C181–H189": 1.72, "H189–Mo85": 1.93, "C181–Mo85": 2.77}, "height_of_its_Mo_above_the_undisturbed_layer's_highest_heavy_atom_Å": 2.5, "bonded_neighbours_Å": {"Mo85": "H189 1.93, 10 Mo at 2.60 to 3.19", "C181": "H188 1.07, H187 1.08, C180 1.42", "H189": "Mo85 1.93, Mo74 2.07"}, "bader_charges_e": {"Mo85": 0.23, "C181": -0.12, "H189": -0.23}, "work_function_eV": 3.57, "dipole_e_Å": 1.08}, {"state": "the products on the surface", "energy_eV": -0.43, "lengths_Å": {"C181–H189": 5.39, "H189–Mo85": 1.88, "C181–Mo85": 6.29}, "height_of_its_Mo_above_the_undisturbed_layer's_highest_heavy_atom_Å": 2.0, "bonded_neighbours_Å": {"Mo85": "H189 1.88, O105 2.42, 10 Mo at 2.61 to 3.14", "C181": "H188 1.08, H187 1.08, C180 1.36", "H189": "Mo85 1.88, Mo80 1.95, Mo74 2.06"}, "bader_charges_e": {"Mo85": 0.34, "C181": -0.07, "H189": -0.45}, "work_function_eV": 4.22, "dipole_e_Å": 0.52}], "notes_on_the_results": {"doubts": ["Its saddle wasn't followed down to the reactants and the products.", "Its product has a MoC₁₀H₁₃O₆ with no bond to the face or the layer. Whether that would stay wasn't calculated."]}}, {"sort": "scission of its Mo–O bond", "equation": "MoO₂(acac)₂ → MoO(acac)₂* + O*"}], "not_searched": ["No attack on the inhibitor was searched, since none of the usual sorts suits it and this precursor."], "rates": {"celsius": [150, 250, 350], "gas_pressure_Pa": 10, "log10_collisions_with_a_site_per_second": [4.2, 4.1, 4.1], "the_whole_molecule": {"vibrations": "estimated", "entropy_of_adsorption_J_per_mol_K_at_250_C_and_1_bar": -204, "desorption": {"log10_prefactor_per_second_at_250_C": 18.6, "arrhenius_activation_energy_eV_at_250_C": {"r²SCAN+rVV10": 0.78, "rev-vdW-DF2": 0.65, "optB88-vdW": 0.98}, "log10_rate_constant_per_second": {"r²SCAN+rVV10": [9.3, 11.1, 12.3], "rev-vdW-DF2": [10.7, 12.3, "at once"], "optB88-vdW": [6.9, 9.1, 10.6], "spread": [3.8, 3.2, null]}}, "log10_share_of_sites_taken_if_it_did_not_react": {"r²SCAN+rVV10": [-5.2, -7.0, -8.2], "rev-vdW-DF2": [-6.6, -8.1, -9.2], "optB88-vdW": [-2.7, -5.0, -6.6], "spread": [3.9, 3.1, 2.6]}}, "reactions": [{"equation": "MoO₂(acac)₂ → C₁₀H₁₃MoO₆* + H*, by C–H scission", "vibrations": "estimated", "over_its_transition_state_from_the_bound_molecule": {"log10_prefactor_per_second_at_250_C": 9.8, "log10_rate_constant_per_second": {"r²SCAN+rVV10": [-14.4, -9.8, -6.6], "rev-vdW-DF2": [-14.3, -9.7, -6.5], "optB88-vdW": [-15.2, -10.5, -7.2], "spread": [0.9, 0.8, 0.7]}}, "log10_rate_per_site_per_second_if_it_were_the_only_reaction": {"r²SCAN+rVV10": [-19.5, -16.8, -14.8], "rev-vdW-DF2": [-20.9, -17.8, -15.7], "optB88-vdW": [-18.0, -15.5, -13.8], "spread": [2.9, 2.3, 1.9]}}, {"equation": "MoO₂(acac)₂ → MoO(acac)₂* + O*"}]}}, "on_the_layer_with_one_molecule_missing": {"the_layer_alone": {"room_above_the_roomiest_site_Å": 2.4, "work_function_eV": 3.39, "dipole_e_Å": 1.23}, "binding": {"doubts": ["Some of these results are doubtful; see the notes after them."], "value": {"quantity": "adsorption energy of the whole precursor, which is negative where it binds", "eV": {"r²SCAN+rVV10": -2.95, "optB88-vdW": -2.44, "rev-vdW-DF2": -2.15}, "agreement": "The slab's 3 methods with dispersion agree on the sign, and span 0.80 eV, or 27% of r²SCAN+rVV10's value."}, "held_by": "bonding of its O to the face's Mo and bonding of its Mo to the face's Mo", "shortest_distances_Å": {"its O to the face's Mo": 2.03}, "height_of_its_Mo_above_the_undisturbed_layer's_highest_heavy_atom_Å": -0.7, "bader_charge_of_the_bound_molecule_e": -1.96, "notes_on_the_results": {"doubts": ["The search moved inhibitors by up to 1.8 Å across the face, and the energies include that. No barrier to those moves was calculated, so the layer may block more than this shows."]}}, "reactions": [{"sort": "scission of one of its C–H bonds", "equation": "MoO₂(acac)₂ → C₁₀H₁₃MoO₆* + H*, by C–H scission", "outcome": "DFT converged a saddle, which in the learned potential leads from the whole precursor to the products.", "doubts": ["Some of these results are doubtful; see the notes after them."], "values": [{"quantity": "energy of the saddle, from the layer and the gas apart", "eV": {"r²SCAN+rVV10": -2.33, "optB88-vdW": -1.71, "rev-vdW-DF2": -1.49}, "agreement": "The slab's 3 methods with dispersion agree on the sign, and span 0.84 eV, or 36% of r²SCAN+rVV10's value."}, {"quantity": "barrier, from the bound precursor to the saddle", "eV": {"r²SCAN+rVV10": 0.62, "optB88-vdW": 0.72, "rev-vdW-DF2": 0.66}, "agreement": "The slab's 3 methods with dispersion span 0.10 eV, or 16% of r²SCAN+rVV10's value."}, {"quantity": "that top less the same reaction's on the clean face, each from its own reactants apart, in its own cell and at its own best site, which needn't be the same one", "eV": {"r²SCAN+rVV10": 4.21, "optB88-vdW": 4.03, "rev-vdW-DF2": 4.34}, "agreement": "The slab's 3 methods with dispersion agree on the sign, and span 0.31 eV, or 7% of r²SCAN+rVV10's value."}, {"quantity": "reaction energy with all the products on the surface, from the layer and the gas apart", "eV": {"r²SCAN+rVV10": -3.04, "optB88-vdW": -2.4, "rev-vdW-DF2": -2.15}, "agreement": "The slab's 3 methods with dispersion agree on the sign, and span 0.89 eV, or 29% of r²SCAN+rVV10's value."}], "states": [{"state": "the reaction's top", "energy_eV": -2.33, "lengths_Å": {"C167–H175": 1.54, "H175–Mo70": 2.05, "C167–Mo70": 3.5}, "height_of_its_Mo_above_the_undisturbed_layer's_highest_heavy_atom_Å": -0.7, "bonded_neighbours_Å": {"Mo70": "H175 2.05, O91 2.22, C92 2.53, 10 Mo at 2.60 to 3.28", "C167": "H173 1.08, H174 1.08, C166 1.39", "H175": "Mo74 2.03, Mo70 2.05"}, "bader_charges_e": {"Mo70": 0.43, "C167": -0.08, "H175": -0.17}, "moments_muB": {"cell": 1.55, "Mo70": -0.03, "C167": 0.0, "H175": 0.0}, "work_function_eV": 2.85, "dipole_e_Å": 1.68}, {"state": "the products on the surface", "energy_eV": -3.04, "lengths_Å": {"C167–H175": 2.63, "H175–Mo70": 1.86, "C167–Mo70": 4.02}, "height_of_its_Mo_above_the_undisturbed_layer's_highest_heavy_atom_Å": -0.7, "bonded_neighbours_Å": {"Mo70": "H175 1.86, O91 2.21, C92 2.41, C90 2.65, 10 Mo at 2.66 to 3.21", "C167": "H173 1.08, H174 1.08, C166 1.35", "H175": "Mo70 1.86, Mo74 1.87, Mo73 2.02"}, "bader_charges_e": {"Mo70": 0.52, "C167": -0.05, "H175": -0.44}, "moments_muB": {"cell": 1.58, "Mo70": -0.03, "C167": 0.01, "H175": 0.0}, "work_function_eV": 2.99, "dipole_e_Å": 1.56}], "positions_Å": {"the reaction's top": "Mo70 3.38 5.92 12.72; Mo72 1.50 10.80 12.75; Mo73 1.21 8.21 12.77; Mo74 0.81 5.48 12.64; Mo76 -0.84 12.94 12.68; Mo77 -1.13 10.29 12.55; Mo78 -1.71 7.66 12.73; Mo82 -3.80 9.68 12.83; Mo145 -0.12 9.76 15.20; O146 -0.07 11.40 13.98; O147 -1.95 9.26 14.10; C148 -1.04 7.56 18.86; C149 -0.88 8.76 17.98; O150 -0.79 8.51 16.72; C151 -0.86 10.04 18.52; C152 -0.89 11.20 17.75; C153 -1.03 12.53 18.44; O154 -0.87 11.23 16.48; H155 -0.25 6.84 18.62; H156 -0.99 7.82 19.91; H157 -1.99 7.08 18.65; H158 -0.91 10.14 19.60; H159 -0.71 12.47 19.48; H160 -2.08 12.84 18.43; H161 -0.46 13.29 17.91; C162 2.95 9.97 18.19; C163 2.20 9.34 17.06; O164 1.48 10.17 16.37; C165 2.24 7.98 16.83; C166 1.51 7.31 15.83; C167 1.54 5.92 15.69; O168 0.84 7.97 14.86; H169 3.53 10.83 17.82; H170 3.63 9.27 18.67; H171 2.24 10.36 18.92; H172 2.82 7.37 17.50; H173 0.63 5.40 15.43; H174 2.17 5.40 16.40; H175 2.00 5.90 14.23"}, "notes_on_the_results": {"doubts": ["The search moved inhibitors by up to 1.8 Å across the face, and the energies include that. No barrier to those moves was calculated, so the layer may block more than this shows."]}}], "not_searched": ["No further reaction was searched, since in the learned potential the precursor reacts freely with the face itself."], "rates": {"celsius": [150, 250, 350], "gas_pressure_Pa": 10, "log10_collisions_with_a_site_per_second": [4.2, 4.1, 4.1], "the_whole_molecule": {"vibrations": "estimated", "entropy_of_adsorption_J_per_mol_K_at_250_C_and_1_bar": -295, "desorption": {"log10_prefactor_per_second_at_250_C": 23.3, "arrhenius_activation_energy_eV_at_250_C": {"r²SCAN+rVV10": 2.89, "rev-vdW-DF2": 2.09, "optB88-vdW": 2.38}, "log10_rate_constant_per_second": {"r²SCAN+rVV10": [-11.2, -4.6, -0.1], "rev-vdW-DF2": [-1.6, 3.2, 6.4], "optB88-vdW": [-5.1, 0.4, 4.0], "spread": [9.6, 7.8, 6.5]}}, "log10_share_of_sites_taken_if_it_did_not_react": {"r²SCAN+rVV10": [0.0, 0.0, 0.0], "rev-vdW-DF2": [0.0, 0.0, -2.3], "optB88-vdW": [0.0, 0.0, -0.3], "spread": [0.0, 0.0, 2.3]}}, "reactions": [{"equation": "MoO₂(acac)₂ → C₁₀H₁₃MoO₆* + H*, by C–H scission", "note": "By r²SCAN+rVV10 at 150 °C its H could return within a second, so its rate holds only if that H is carried off.", "vibrations": "estimated", "over_its_transition_state_from_the_bound_molecule": {"log10_prefactor_per_second_at_250_C": 12.7, "arrhenius_activation_energy_eV_at_250_C": {"r²SCAN+rVV10": 0.5, "rev-vdW-DF2": 0.54, "optB88-vdW": 0.6}, "log10_rate_constant_per_second": {"r²SCAN+rVV10": [6.7, 7.8, 8.6], "rev-vdW-DF2": [6.3, 7.5, 8.3], "optB88-vdW": [5.5, 6.9, 7.8], "spread": [1.2, 0.9, 0.8]}}, "log10_reverse_rate_constant_per_second": {"r²SCAN+rVV10": [4.2, 5.8, 6.9], "rev-vdW-DF2": [4.8, 6.3, 7.3], "optB88-vdW": [4.6, 6.1, 7.1], "spread": [0.6, 0.5, 0.4]}, "log10_chance_that_a_colliding_molecule_reacts_before_it_leaves": {"r²SCAN+rVV10": [0.0, 0.0, 0.0], "rev-vdW-DF2": [0.0, 0.0, 0.0], "optB88-vdW": [0.0, 0.0, 0.0], "spread": [0.0, 0.0, 0.0]}, "log10_rate_per_site_per_second": {"r²SCAN+rVV10": [4.2, 4.1, 4.1], "rev-vdW-DF2": [4.1, 4.1, 4.1], "optB88-vdW": [4.1, 4.1, 4.1], "spread": [0.1, 0.0, 0.0]}}]}}, "run_times": ["annealing of the layer with the learned potential PET-MAD and D3(BJ), 2 runs (144 to 158 atoms): 335 to 1,003 s each on 16 vCPUs (AMD EPYC).", "search for the precursor's poses on the layer with the learned potential PET-MAD and D3(BJ), 2 runs (175 to 189 atoms): 887 to 986 s each on 16 vCPUs (AMD EPYC, Intel Xeon).", "search for the precursor's reaction in the layer with the learned potential PET-MAD and D3(BJ), 3 runs (175 to 189 atoms): 2,376 to 6,504 s each on 16 vCPUs (AMD EPYC, Intel Xeon).", "r²SCAN+rVV10 relaxation of a molecule in the DFT code, with the learned potential PET-MAD choosing the steps (31 atoms): 45 s on 16 vCPUs (AMD EPYC).", "r²SCAN+rVV10 single point of a molecule in the DFT code, with a search for lower electronic states (31 atoms): 78 s on 16 vCPUs (AMD EPYC).", "r²SCAN+rVV10 relaxation, with the learned potential PET-MAD choosing the steps, 13 runs (144 to 189 atoms): 134 to 2,693 s each on 16 vCPUs (AMD EPYC, Intel Xeon).", "anneals by molecular dynamics, and relaxations with a learned potential, and not DFT, 7 runs (175 to 189 atoms): 151 to 236 s each on one shared H100.", "r²SCAN+rVV10 single point, with a search for lower electronic states, 11 runs (144 to 189 atoms): 1,064 to 4,310 s each on 16 vCPUs (AMD EPYC).", "r²SCAN+rVV10 search for a saddle in the DFT code, with the learned potential PET-MAD choosing the steps, 5 runs (175 to 189 atoms): 495 to 2,713 s each on 16 vCPUs (AMD EPYC, Intel Xeon).", "r²SCAN+rVV10 search for a saddle in the DFT code, with the learned potential PET-MAD choosing the steps, 2 runs (175 to 189 atoms): 907 to 9,727 s each on 32 vCPUs (AMD EPYC, Intel Xeon).", "r²SCAN+rVV10 single point, with a search for lower electronic states, 4 runs (175 to 189 atoms): 540 to 1,449 s each on 32 vCPUs (AMD EPYC, Intel Xeon).", "r²SCAN+rVV10 held relaxation, with the learned potential PET-MAD choosing the steps (189 atoms): 478 s on 16 vCPUs (AMD EPYC).", "rev-vdW-DF2 single point, with a search for lower electronic states, 5 runs (144 to 189 atoms): 823 to 3,444 s each on 16 vCPUs (AMD EPYC, Intel Xeon).", "optB88-vdW single point, with a search for lower electronic states, 4 runs (144 to 189 atoms): 618 to 1,615 s each on 16 vCPUs (AMD EPYC, Intel Xeon).", "rev-vdW-DF2 single point of a molecule in the DFT code, with a search for lower electronic states (31 atoms): 27 s on 16 vCPUs (AMD EPYC).", "optB88-vdW single point of a molecule in the DFT code, with a search for lower electronic states (31 atoms): 25 s on 16 vCPUs (AMD EPYC).", "a run of the DFT code that needed more memory (189 atoms): 3,030 s on 16 vCPUs (Intel Xeon).", "optB88-vdW single point, with a search for lower electronic states, 7 runs (175 to 189 atoms): 234 to 1,549 s each on 32 vCPUs (AMD EPYC, Intel Xeon).", "rev-vdW-DF2 single point, with a search for lower electronic states, 6 runs (175 to 189 atoms): 288 to 911 s each on 32 vCPUs (AMD EPYC, Intel Xeon).", "r²SCAN+rVV10 relaxation, with the learned potential PET-MAD choosing the steps, 2 runs (175 atoms): 734 to 2,410 s each on 32 vCPUs (AMD EPYC, Intel Xeon)."]}